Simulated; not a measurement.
{"formula": "ScCo4B4", "space_group": "P4_2/nmc", "property": "electric field gradients and quadrupole couplings", "method": {"name": "r²SCAN", "program": "dft", "known_error": "In our tests on 74 crystals, none a known magnet or with a U, 83 quadrupole couplings lay typically 10% from the measured ones, but small ones can be far off, and in four salts with nearly degenerate d orbitals Fe's Mössbauer splittings were mostly 1.6 to 3 times too large."}, "notes": ["The gradients are for atoms at rest. Vzz is the tensor's principal value of largest size. A coupling is the size of eQVzz/h, for the isotope's tabulated quadrupole moment Q (Stone, IAEA, INDC(NDS)-0833, 2021).", "The gradients are those of the magnetic state, whose order, uneven filling of the orbitals or slight distortion can give a site a gradient or an asymmetry that the structure's symmetry forbids. Where it makes a site's atoms differ, the largest is given. An NQR line leaves out the hyperfine field of that order, which would split it.", "The remaining notes are on the crystal's structure and ground state.", "r²SCAN puts the magnetic metals Cr, Fe and Co too low in energy beside many of their compounds, so one that has been made can seem unstable, most of all where that element is among its competing phases.", "r²SCAN can give a metal moments that are too large, or that the real one lacks, and can choose the wrong order."], "caution": "Some of these results are doubtful; see the notes after them.", "structure": {"origin_choice": 2, "cell": {"a": 4.929, "c": 6.775}, "sites": [["Sc", "2a", 0.75, 0.25, 0.75], ["Co", "8g", 0.25, 0.5039, 0.6127], ["B", "8g", 0.25, 0.0734, 0.9089]], "relaxed_in": "r²SCAN", "starting_structure": "a calculated one from the Alexandria database"}, "values": {"sites": {"Sc": {"Vzz_1e21_V_per_m2": -2.37, "asymmetry": 0.0, "isotope": "45Sc", "quadrupole_coupling_size_MHz": 12.6, "highest_NQR_line_MHz": 2.7}, "Co": {"Vzz_1e21_V_per_m2": -1.59, "asymmetry": 0.39, "isotope": "59Co", "quadrupole_coupling_size_MHz": 16.2, "highest_NQR_line_MHz": 3.42}, "B": {"Vzz_1e21_V_per_m2": -0.62, "asymmetry": 0.55, "Vzz_axis": "at 33° to its shortest bond (to B)", "isotope": "11B", "quadrupole_coupling_size_MHz": 0.607, "highest_NQR_line_MHz": 0.318}}}, "ground_state": {"method": "r²SCAN", "program": "dft", "energy_above_hull_meV_per_atom": 3, "magnetic_order": "antiferromagnetic"}, "notes_on_the_results": {"notes": ["By Löwdin's projections, B's p orbital along the axis of Vzz holds 0.95 electrons, and the two across it 0.91 each on average. These counts move charge from anions to cations, so they compare only between sites with like neighbours, and to about 0.03 electron. In our tests an imbalance of under 0.2 electron followed the gradient poorly.", "At Sc and Co, a coarser mesh of k-points may change the gradient by up to a quarter, or by 0.04 × 10²¹ V/m² where it is small.", "The remaining notes are on the crystal's structure and ground state.", "In its magnetic order, a distortion shifts atoms by up to 0.04 Å, which is averaged out in the structure that is given."]}, "run_times": {"this_property": ["r²SCAN single point with electric field gradients, 2 runs (36 atoms, spin-polarised): 39 s (144 k-points) and 70 s (432 k-points) on 16 vCPUs (AMD EPYC).", "r²SCAN single point (36 atoms, 245 k-points, spin-polarised): 70 s on 16 vCPUs (AMD EPYC).", "Together these used 48 vCPU-minutes."]}}